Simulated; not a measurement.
{"formula": "Ba2SeS", "space_group": "R3m", "property": "band gap", "method": {"name": "HSE06, without phonons or spin–orbit coupling, but for the values that name the coupling", "program": "dft", "known_error": "In our tests on 150 semiconductors to which it gave 1 to 4 eV, HSE06 missed the measured gap by 0.3 eV on average, and was up to about 1 eV too narrow in ionic ones."}, "notes": ["In our tests on 16 gaps under 4 eV, HSE06 with the coupling was 0.2 eV narrower than measured on average, and it can be 1 eV narrower in an ionic crystal.", "Coordinates of k are in the reciprocal axes of the conventional cell."], "caution": "The crystal's structure or ground state is in some doubt; see the notes after the results.", "values": {"band_gap_eV": 2.99, "gap_type": "indirect", "valence_top_at": "Γ", "conduction_bottom_at": "zone-boundary point k = (0, 0.5, 1)", "least_direct_gap_eV": 3.23, "least_direct_gap_at": "zone-boundary point k = (0, 0.5, 1)", "band_gap_with_spin_orbit_eV": 2.94}, "structure": {"cell": {"a": 4.488, "c": 23.534}, "sites": [["Ba", "3a", 0, 0, 0], ["Ba", "3a", 0, 0, 0.1736], ["Se", "3a", 0, 0, 0.4193], ["S", "3a", 0, 0, 0.5877]], "relaxed_in": "r²SCAN+rVV10", "starting_structure": "a calculated one from the Alexandria database"}, "ground_state": {"method": "r²SCAN+rVV10", "program": "dft", "energy_above_hull_meV_per_atom": 79, "band_gap_eV": 2.42, "magnetic_order": "none"}, "notes_on_the_results": {"notes": ["The gap with spin–orbit coupling is HSE06's, less the 0.05 eV that the coupling takes from the gap in r²SCAN on this structure.", "The remaining notes are on the crystal's structure and ground state.", "Another structure of this formula, one from Alexandria in space group R-3m, lies 74 meV per atom below the crystal."]}, "run_times": {"this_property": ["HSE06 single point with band energies (4 atoms, 64 k-points, bands at 3 k-points): 13 s on 16 vCPUs (Intel Xeon).", "r²SCAN single point, 2 runs (4 atoms): 6 s (64 k-points) and 10 s (338 k-points) on 4 vCPUs (Intel Xeon).", "r²SCAN single point with band energies, 2 runs (4 atoms, 64 k-points): 7 s (bands at 8 k-points) and 11 s (bands at 51 k-points) on 4 vCPUs (Intel Xeon).", "r²SCAN+SOC single point with band energies (4 atoms, 64 k-points, with a search for the band edges over many further k-points): 8 s on 16 vCPUs (AMD EPYC).", "Together these used 7.9 vCPU-minutes.", "Of these, the runs added for a study of the band edges with spin–orbit coupling (methods run: r²SCAN, r²SCAN+SOC) used 4.4 vCPU-minutes.", "A calculation may also rest on runs that weren't added for it."]}}